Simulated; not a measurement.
{"formula": "KZnP", "space_group": "P6_3/mmc", "property": "lattice thermal conductivity", "of": {"temperature_K": 600}, "method": {"name": "the phonons' Boltzmann equation with three-phonon, four-phonon and isotope scattering, and wave-like tunnelling between branches, on forces from r²SCAN", "program": "The DFT code, phono3py 4.13 and FourPhonon 1.3, with our own scripts for the force constants", "known_error": "In our test of r²SCAN near 300 K on 44 crystals that are bonded in three dimensions, it lay typically 13% above single crystals' measured values and 50% above polycrystals', and one in ten was off by a factor of 2."}, "notes": ["The conductivity is a mean over directions, for the perfect lattice as it is at 0 K, whether or not that survives to this temperature.", "The force constants were fitted to the forces in 92 randomly displaced supercells, with Born charges found by perturbation theory with r²SCAN.", "The strongest bonds set the cubic forces' share, which says little of a loosely held atom.", "The carriers' medians are weighted by the heat that each mode carries, and that of the free path needn't be the product of the other two. These medians follow whichever modes still carry the heat, so more scattering can raise them.", "The carriers' speed along a direction is only its part that way, and the figures that name no direction are of the mean.", "Branches are counted from the lowest at each wavevector.", "The phonons' mesh has 2,023 wavevectors, and a listed mode's share of the heat is that of all its equivalent wavevectors together. The modes nearest Γ also stand for the longer waves that the mesh misses, so their shares, and those of the lowest frequencies, depend on the mesh. The four-phonon rates are sampled at random, so the lifetime and share of a mode that is scattered mostly that way can be far off.", "Tunnelling between branches is in the conductivity, and is left out of the shares of the heat and of the medians.", "The grains' walls are taken to scatter every phonon. The values by axis within one grain have the bulk crystal's tunnelling.", "Wavevectors q are in the reciprocal axes of the conventional cell.", "The remaining notes are on the crystal's structure and ground state.", "The gap in r²SCAN is typically 20 to 30% too narrow, by our tests."], "caution": "Some of these results are doubtful; see the notes after them.", "values": {"conductivity_W_per_m_K": 2.7, "conductivity_by_axis_W_per_m_K": {"a": 3.5, "b": 3.5, "c": 1.2}, "isotopically_pure_conductivity_W_per_m_K": 2.7, "conductivity_in_100_nm_grains_W_per_m_K": 2.3, "conductivity_by_axis_within_one_100_nm_grain_W_per_m_K": {"a": 2.9, "b": 2.9, "c": 1.0}, "frequency_below_which_heat_is_carried_in_100_nm_grains_cm-1": {"50%": 84, "90%": 162}, "percent_of_heat_by_the_lowest_three_branches_in_100_nm_grains": 49, "lattice_thermal_diffusivity_mm2_per_s": 1.6, "isochoric_heat_capacity_MJ_per_m3_K": 1.68, "heat_carriers": {"median_free_path_nm": 9.1, "median_speed_km_per_s": 2.6, "median_lifetime_ps": 3.8, "percent_of_heat_capacity_that_carries_half_the_heat": 2.9}, "heat_carriers_along_the_best_direction": {"median_speed_km_per_s": 2.1, "median_lifetime_ps": 3.7, "percent_of_heat_capacity_that_carries_half_the_heat": 1.8}, "heat_carriers_along_the_worst_direction": {"median_speed_km_per_s": 1.4, "median_lifetime_ps": 4.0, "percent_of_heat_capacity_that_carries_half_the_heat": 1.4}, "frequency_below_which_heat_is_carried_cm-1": {"50%": 77, "90%": 154}, "percent_of_heat_by_frequency_cm-1": {"0 to 40": 20, "40 to 60": 11, "60 to 80": 22, "80 to 100": 21, "100 to 120": 10, "120 to 140": 5, "140 to 160": 3, "160 to 180": 4, "over 180": 5}, "percent_of_heat_by_branch": {"1": 11, "2": 20, "3": 24, "4": 8, "5": 11, "6": 6, "7 to 18": 21}, "modes_that_carry_the_most_heat": [{"branch": 3, "at": "q = (1/17, 0, 0)", "equivalent_wavevectors": 6, "frequency_cm-1": 35, "speed_km_per_s": 6.2, "lifetime_ps": 21, "percent_of_heat": 5.0}, {"branch": 3, "at": "q = (1/17, 0, 1/7)", "equivalent_wavevectors": 12, "frequency_cm-1": 38, "speed_km_per_s": 5.8, "lifetime_ps": 9.2, "percent_of_heat": 3.1}, {"branch": 2, "at": "q = (1/17, 0, 0)", "equivalent_wavevectors": 6, "frequency_cm-1": 21, "speed_km_per_s": 3.6, "lifetime_ps": 37, "percent_of_heat": 3.0}, {"branch": 3, "at": "q = (2/17, 0, 1/7)", "equivalent_wavevectors": 12, "frequency_cm-1": 70, "speed_km_per_s": 5.5, "lifetime_ps": 8.0, "percent_of_heat": 1.9}, {"branch": 3, "at": "q = (1/17, 1/17, 1/7)", "equivalent_wavevectors": 12, "frequency_cm-1": 60, "speed_km_per_s": 5.3, "lifetime_ps": 7.4, "percent_of_heat": 1.7}, {"branch": 5, "at": "q = (2/17, 1/17, 1/7)", "equivalent_wavevectors": 24, "frequency_cm-1": 87, "speed_km_per_s": 4.6, "lifetime_ps": 5.1, "percent_of_heat": 1.6}, {"branch": 2, "at": "q = (1/17, 0, 1/7)", "equivalent_wavevectors": 12, "frequency_cm-1": 24, "speed_km_per_s": 3.4, "lifetime_ps": 13, "percent_of_heat": 1.5}, {"branch": 3, "at": "q = (1/17, 1/17, 0)", "equivalent_wavevectors": 6, "frequency_cm-1": 59, "speed_km_per_s": 5.5, "lifetime_ps": 9.9, "percent_of_heat": 1.4}], "heat_capacity_weighted_anharmonic_linewidth_percent_of_frequency": 2.6, "that_linewidth_without_four_phonon_scattering_percent": 1.3, "cubic_forces_at_classical_thermal_displacements_percent_of_harmonic": 28, "four_phonon_percent_of_heat_carrying_phonons_scattering": 31, "tunnelling_percent_of_conductivity": 4}, "structure": {"cell": {"a": 4.061, "c": 10.148}, "sites": [["K", "2a", 0, 0, 0], ["Zn", "2c", "1/3", "2/3", 0.25], ["P", "2d", "1/3", "2/3", 0.75]], "relaxed_in": "r²SCAN", "starting_structure": "a measured one from the Crystallography Open Database"}, "ground_state": {"method": "r²SCAN", "program": "dft", "energy_above_hull_meV_per_atom": 0, "magnetic_order": "none"}, "notes_on_the_results": {"notes": ["The conductivity would be 88% higher without four-phonon scattering, and 4% lower in the relaxation-time approximation. The rise without four-phonon scattering is more than those collisions' share suggests, partly since it rests on modes with little other scattering, which are sampled coarsely.", "Our own correction for the longest sound waves, which phono3py's mesh samples poorly, gives 7% of the conductivity.", "Tunnelling isn't calculated again for the mean values without four-phonon scattering, with one isotope of each element and in grains, but is held at 0.11 W/(m K).", "By the fitted force constants, the lowest optical mode at Γ is 60 cm⁻¹, moving the atoms mostly perpendicular to c, with 70% of its kinetic energy on Zn and 30% on P; and the lowest mode of the waves that double the cell, at A, is 38 cm⁻¹, moving the atoms mostly perpendicular to c, with 53% of its kinetic energy on Zn, 24% on P and 22% on K. Under 40 cm⁻¹ the fit can be off by tens of cm⁻¹, and can hide a weak instability.", "A separate calculation of its harmonic spectrum, by frozen waves, found no imaginary mode at its own wavevectors."]}, "run_times": {"this_property": ["Drawing of randomly displaced supercells: 1 s on 4 vCPUs (AMD EPYC).", "r²SCAN single point, 90 runs: from 11 s (18 atoms, 16 k-points) to 31 s (30 atoms, 12 k-points) on 4 vCPUs (AMD EPYC), summing to 28 min.", "r²SCAN single point, 6 runs: from 10 s (18 atoms, 48 k-points) to 25 s (30 atoms, 36 k-points) on 16 vCPUs (AMD EPYC), summing to 87 s.", "r²SCAN DFPT permittivity and Born charges with their ground state (6 atoms, 192 k-points, 1,350-point k-mesh for the density and further k-points of its own for the field's response): 2.3 min on 4 vCPUs (AMD EPYC).", "phono3py and FourPhonon, phonon Boltzmann transport with three-phonon scattering and randomly sampled four-phonon processes, after a fit of force constants to given forces (6 atoms, 2,023 three-phonon q-points): 3.1 min on 16 vCPUs (Intel Xeon).", "Together these used 3.2 vCPU-hours."]}}